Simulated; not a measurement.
{"formula": "Ni2AuSi4", "space_group": "R-3m", "property": "optical response and colour of a metal", "method": {"name": "r²SCAN", "program": "dft", "known_error": "In our tests on 21 metals, its reflectance near 633 nm missed the measured one by 4 percentage points in the median, but by 19 to 28 in copper, TiN and AuAl₂, and in an earlier test by 38 in VN."}, "notes": ["The spectrum is that of independent particles, without local fields or spin–orbit coupling. The free electrons' damping isn't calculated, but taken as 0.1 eV. The transitions between bands are smeared by 0.1 eV, and their lifetimes, which would smooth peaks and dips, are left out.", "A reflectance is a flat surface's at normal incidence, and the colour is that of its mirror reflection in daylight. They and ε are means over polarisations. The film is free-standing and has that mean ε, and the sunlight is AM1.5G. The sphere is far smaller than the wavelength, and a value for a range is a mean over photon energy.", "The lowest plasmon is taken as the first energy at which ε₁ rises through zero with an ε₂ under 2, or under 5 if that zero is sharp. The strongest peak of energy loss can lie far higher. Over 8 eV ε₁ often grazes zero, so the plasmon can be many eV wide, and another zero could have counted. Its energy hasn't been tested against measurement."], "values": {"unscreened_plasma_energy_of_free_electrons_eV": 5.69, "least_unscreened_plasma_energy_over_polarisations_eV": 3.2, "polarisation_of_plasmon_and_onset": "across c", "lowest_plasmon_eV": 19.16, "interband_onset_eV": null, "reflectance_percent": {"450 nm": 50, "550 nm": 49, "633 nm": 48, "650 nm": 48}, "permittivity_at_633_nm": {"ε1": 8.3, "ε2": 17}, "interband_ε2": {"0.5 eV": 13, "0.75 eV": 13, "1 eV": 16, "1.25 eV": 14, "1.5 eV": 14, "2 eV": 17, "3 eV": 19, "5 eV": 9.1}, "colour_CIELAB": {"L*": 75, "a*": 0, "b*": -1, "C*": 1}, "sunlight_absorbed_by_an_opaque_piece_percent": 45, "daylight_through_a_10_nm_film_percent": 24, "width_of_hyperbolic_range_eV": 0.0, "absorption_of_a_small_sphere_in_water_um2_per_um3": {"400 to 700 nm": 11, "700 to 1350 nm": 6.2}, "mean_interband_ε2_from_800_to_2500_nm": 14}, "structure": {"cell": {"a": 3.737, "c": 24.297}, "sites": [["Ni", "6c", 0, 0, 0.1043], ["Au", "3a", 0, 0, 0], ["Si", "6c", 0, 0, 0.1983], ["Si", "6c", 0, 0, 0.4004]], "relaxed_in": "r²SCAN", "starting_structure": "a calculated one from the Alexandria database"}, "ground_state": {"method": "r²SCAN", "program": "dft", "energy_above_hull_meV_per_atom": 2, "magnetic_order": "none"}, "notes_on_the_results": {"notes": ["The free electrons' plasma energy is 5.69 eV (6.6 across c and 3.2 along c). The plasmon is given for light polarised across c, where the crystal conducts best. That polarisation's ε₁ first rises through zero at 1.60 eV, but with an ε₂ of 16 that is too damped to count as a plasmon. The lowest zero that is sharp, or has little loss, is the plasmon at 19.16 eV.", "Up to 8 eV, the mean ε₂ of the transitions between bands has a local peak of 20 at 2.7 eV. For light polarised across c, the ε₂ of the transitions between bands is already over 1 at 0.3 eV, the lowest energy that is looked at, so no onset is given. A clear window, in which it stays under 1 just above the plasmon, is looked for only where the plasmon lies under 5 eV.", "The absorption of a small sphere of it in water has no strong, clear peak between 0.5 and 5 eV, but rises to 58 μm² per μm³ by 5 eV. The sphere's plasmon needs ε₁ near −3.5 and a small ε₂.", "From 0.61 eV to 1.60 eV, ε₁ is negative for one polarisation and positive for another, and that is the widest of several such stretches. But to count as hyperbolic it has to be larger in size than ε₂ in both, and no such range is 0.05 eV wide. Within that stretch it comes nearest at 1.15 eV, where ε is −15 + 17i across c and 14 + 16i along c."]}, "run_times": {"this_property": ["r²SCAN single point with independent-particle optics (7 atoms, 722 k-points, 41 empty bands): 22 min on 4 vCPUs (AMD EPYC)."]}}